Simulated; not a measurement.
{"formula": "Y3CSe2", "space_group": "Immm", "property": "plasma frequency and Fermi velocity", "method": {"name": "r²SCAN", "program": "The DFT code and BoltzTraP2 26.3.1", "known_error": "In our tests on 28 metals, its plasma frequencies missed the measured ones by 13% in the median and were mostly too high, most of all in the magnets Fe and FeSn, at 1.7 and 2.6 times the measured."}, "notes": ["BoltzTraP2 interpolated the bands from 711 irreducible k-points. The sums over the Fermi surface are at 300 K, without spin–orbit coupling. The plasma frequency is Drude's, unscreened. All electrons are taken to have one mean free path λ, which isn't calculated. Correlations that make electrons heavier are left out."], "structure": {"cell": {"a": 3.799, "b": 5.564, "c": 12.211}, "sites": [["Y", "2a", 0, 0, 0], ["Y", "4i", 0, 0, 0.3656], ["C", "2d", 0.5, 0, 0.5], ["Se", "4j", 0.5, 0, 0.175]], "relaxed_in": "r²SCAN", "starting_structure": "a calculated one from the Alexandria database"}, "values": {"plasma_frequency_eV": 3.75, "rms_fermi_velocity_1e5_m_per_s": 6.44, "resistivity_times_mean_free_path_1e-16_ohm_m2": 23.2, "lowest_plasma_frequency_eV": 3.11, "highest_plasma_frequency_eV": 4.31, "resistivity_times_mean_free_path_along_best_axis_1e-16_ohm_m2": 18.5, "resistivity_times_mean_free_path_along_worst_axis_1e-16_ohm_m2": 31.2}, "ground_state": {"method": "r²SCAN", "program": "dft", "energy_above_hull_meV_per_atom": 47, "magnetic_order": "none"}, "notes_on_the_results": {"notes": ["The plasma frequency is 4.31 eV along b, 3.74 along a and 3.11 along c, with a root mean square of 3.75. On their own k-mesh, these sums have 0.28 states per eV and atom at the Fermi level.", "The resistivity times λ is 18.5 × 10⁻¹⁶ Ω m² along b, 23.1 along a and 31.2 along c, with a harmonic mean of 23.2.", "The remaining notes are on the crystal's structure and ground state.", "The crystal lies 47 meV per atom above another structure of this formula, one built by analogy with a form of Nd₃CSe₂, in space group Fddd."]}, "run_times": {"this_property": ["r²SCAN single point with band energies (6 atoms, 432 k-points, bands at 103 k-points): 14 s on 4 vCPUs (AMD EPYC).", "r²SCAN single point with band energies, 4 runs (6 atoms, 432 k-points): from 9 s (bands at 290 k-points) to 12 s (bands at 320 k-points) on 16 vCPUs (AMD EPYC), summing to 41 s.", "BoltzTraP2, band interpolation and Boltzmann transport, 3 runs (6 atoms, 3 bands): from 4 s (103 irreducible k-points) to 6 s (711 irreducible k-points) on 4 vCPUs (AMD EPYC), summing to 14 s.", "Together these used 13 vCPU-minutes."]}}